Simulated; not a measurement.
{"formula": "ScPd5Zn4", "space_group": "P4/mmm", "property": "optical response and colour of a metal", "method": {"name": "r²SCAN", "program": "dft", "known_error": "In our tests on 21 metals, its reflectance near 633 nm missed the measured one by 4 percentage points in the median, but by 19 to 28 in copper, TiN and AuAl₂, and in an earlier test by 38 in VN."}, "notes": ["The spectrum is that of independent particles, without local fields or spin–orbit coupling. The free electrons' damping isn't calculated, but taken as 0.1 eV. The transitions between bands are smeared by 0.1 eV, and their lifetimes, which would smooth peaks and dips, are left out.", "A reflectance is a flat surface's at normal incidence, and the colour is that of its mirror reflection in daylight. They and ε are means over polarisations. The film is free-standing and has that mean ε, and the sunlight is AM1.5G. The sphere is far smaller than the wavelength, and a value for a range is a mean over photon energy.", "The lowest plasmon is taken as the first energy at which ε₁ rises through zero with an ε₂ under 2, or under 5 if that zero is sharp. The strongest peak of energy loss can lie far higher. Over 8 eV ε₁ often grazes zero, so the plasmon can be many eV wide, and another zero could have counted. Its energy hasn't been tested against measurement."], "values": {"unscreened_plasma_energy_of_free_electrons_eV": 5.49, "least_unscreened_plasma_energy_over_polarisations_eV": 3.69, "polarisation_of_plasmon_and_onset": "across c", "lowest_plasmon_eV": 11.41, "interband_onset_eV": null, "reflectance_percent": {"450 nm": 45, "550 nm": 51, "633 nm": 62, "650 nm": 64}, "permittivity_at_633_nm": {"ε1": -7.5, "ε2": 10}, "interband_ε2": {"0.5 eV": 81, "0.75 eV": 41, "1 eV": 24, "1.25 eV": 17, "1.5 eV": 14, "2 eV": 9.8, "3 eV": 7.9, "5 eV": 7.3}, "plasmonic_quality_−ε1/ε2_at_633_nm": 0.72, "colour_CIELAB": {"L*": 78, "a*": 4, "b*": 8, "C*": 9}, "sunlight_absorbed_by_an_opaque_piece_percent": 34, "daylight_through_a_10_nm_film_percent": 39, "width_of_hyperbolic_range_eV": 0.0, "absorption_of_a_small_sphere_in_water_um2_per_um3": {"400 to 700 nm": 27, "700 to 1350 nm": 4.9}, "mean_interband_ε2_from_800_to_2500_nm": 31}, "structure": {"cell": {"a": 3.185, "c": 14.486}, "sites": [["Sc", "1a", 0, 0, 0], ["Pd", "1d", 0.5, 0.5, 0.5], ["Pd", "2h", 0.5, 0.5, 0.1092], ["Pd", "2h", 0.5, 0.5, 0.3046], ["Zn", "2g", 0, 0, 0.2101], ["Zn", "2g", 0, 0, 0.4025]], "relaxed_in": "r²SCAN", "starting_structure": "a calculated one from the Alexandria database"}, "ground_state": {"method": "r²SCAN", "program": "dft", "energy_above_hull_meV_per_atom": 34, "magnetic_order": "none"}, "notes_on_the_results": {"notes": ["The free electrons' plasma energy is 5.49 eV (6.2 across c and 3.7 along c). The plasmon is given for light polarised across c, where the crystal conducts best. That polarisation's ε₁ first rises through zero at 3.19 eV, but with an ε₂ of 7.3 that is too damped to count as a plasmon. The lowest zero that is sharp, or has little loss, is the plasmon at 11.41 eV.", "For light polarised across c, the ε₂ of the transitions between bands is already over 1 at 0.3 eV, the lowest energy that is looked at, so no onset is given. A clear window, in which it stays under 1 just above the plasmon, is looked for only where the plasmon lies under 5 eV.", "At 633 nm, depending on the polarisation, it reflects 64% across c and 59% along c, a contrast of 5 points.", "The absorption of a small sphere of it in water has no strong, clear peak between 0.5 and 5 eV, but rises to 61 μm² per μm³ by 5 eV. The sphere's plasmon needs ε₁ near −3.5 and a small ε₂.", "From 4.47 eV to 5.69 eV, ε₁ is negative for one polarisation and positive for another, and that is the widest of several such stretches. But to count as hyperbolic it has to be larger in size than ε₂ in both, and no such range is 0.05 eV wide. Within that stretch it comes nearest at 5.20 eV, where ε is −1.7 + 7.1i across c and 1.9 + 6.1i along c."]}, "run_times": {"this_property": ["r²SCAN single point with independent-particle optics (10 atoms, 392 k-points, 154 bands, k·p interpolation between the k-points): 2.2 min on 4 vCPUs (AMD EPYC)."]}}